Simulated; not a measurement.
{"formula": "Na2CeYO4", "space_group": "P2/m", "property": "effective masses", "method": {"name": "r²SCAN+U without spin–orbit coupling or phonons, as the bare bands' conductivity masses, averaged over each edge's carriers at 300 K", "program": "The DFT code and BoltzTraP2 26.3.1"}, "notes": ["A carrier's mass is the harmonic mean over directions.", "The distance to the next band is the least at one k-point, among the states within 0.1 eV of the edge.", "The moments are held in their order, which a real crystal may have lost at 300 K. Another order, even of nearly the same energy, can halve or double a heavy mass.", "Values are capped at 50 mₑ. A heavier mass is only rough, and the interpolation's noise can make it far too light.", "These masses can depend strongly on the U, and with the same U two codes differed by a quarter in one of our tests. Real carriers in such a crystal may hop as small polarons, which are left out.", "The remaining notes are on the crystal's structure and ground state.", "In our tests on UO₂, CeO₂ and CeF₃, the gap in r²SCAN+U was about 1 to 3 eV too narrow (against the measured gaps in Chen and Kaltsoyannis, J. Phys. Chem. C 126, 11426, 2022; Lukens et al., Chemical Science, 2023; and Itoh et al., Journal of Luminescence, 2009).", "r²SCAN+U can choose the wrong magnetic order, or give one to a crystal that really has none."], "caution": "Some of these results are doubtful; see the notes after them.", "values": {"electron_mass_mₑ": 0.96, "electron_masses_by_direction_mₑ": {"along b": 0.83, "along c": 0.9, "normal to the bc plane": 1.2}, "electron_density_of_states_mass_mₑ": 1.3, "effective_density_of_conduction_states_at_300_K_per_cm3": 3.7e+19, "distance_to_the_next_conduction_band_of_its_spin_eV": 0.15, "hole_mass_mₑ": "over 50", "hole_masses_by_direction_mₑ": {"along b": "over 50", "along c": "over 50", "normal to the bc plane": "over 50"}, "hole_density_of_states_mass_mₑ": 33, "effective_density_of_valence_states_at_300_K_per_cm3": 4.8e+21, "distance_to_the_next_valence_band_of_its_spin_eV": "over 3"}, "structure": {"cell": {"a": 5.885, "b": 3.497, "c": 6.082, "beta": 110.22}, "sites": [["Na", "1a", 0, 0, 0], ["Na", "1f", 0, 0.5, 0.5], ["Ce", "1e", 0.5, 0.5, 0], ["Y", "1g", 0.5, 0, 0.5], ["O", "2m", 0.2825, 0, 0.7485], ["O", "2n", 0.2856, 0.5, 0.2712]], "relaxed_in": "r²SCAN+U (U = 1 eV on Ce)", "starting_structure": "a calculated one from the Alexandria database"}, "ground_state": {"method": "r²SCAN+U", "program": "dft", "energy_above_hull_meV_per_atom": 37, "magnetic_order": "antiferromagnetic"}, "notes_on_the_results": {"notes": ["Holes: 220 mₑ along b, 230 along c and 19000 normal to the bc plane, with a harmonic mean of 330. Their density-of-states mass, with all bands and valleys, is 33.3 mₑ. At the edge's own wavevector, the next band of its spin lies 3.32 eV lower. Among the states within 0.1 eV of the edge, that vertical distance falls to about 3.04 eV.", "The gap of these bands, 1.60 eV, is well under HSE06's, 2.93, so their edges may be other states than the real ones, or have other shapes.", "The conduction band may be cerium's 4f, which r²SCAN misplaces.", "The magnetic cell is twice as large as the crystal's primitive cell. That folds the bands, so the next band can be the same one, brought from another wavevector."], "on_the_method": {"known_error": "We have no test on magnets or on bands as narrow as its holes', whose masses depend strongly on the functional and the U, and whose real carriers often hop as small polarons."}}, "run_times": {"this_property": ["r²SCAN+U single point with band energies, 6 runs (16 atoms, 180 k-points, spin-polarised): from 12 s (bands at 24 k-points) to 82 s (bands at 320 k-points) on 16 vCPUs, summing to 4.1 min.", "BoltzTraP2, band interpolation and Boltzmann transport (16 atoms, 10 bands, 538 irreducible k-points): 42 s on 4 vCPUs (AMD EPYC).", "Together these used 68 vCPU-minutes."]}}